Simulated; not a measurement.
{"formula": "MgNi6Sn6", "space_group": "P6/mmm", "property": "relaxed structure and formation energy", "method": {"name": "r²SCAN", "program": "dft", "known_error": "On alloys and other crystals with few anions or none in our tests, it missed measured formation enthalpies by 0.05 eV per atom and volumes by 1.5% on average. Its competing phases and elements may have used any of our builds. Put on one zero, their energies agreed within 0.13 meV per atom in nine of ten, but about one magnetic run in fifty ended in another state."}, "notes": ["A learned potential took the relaxation's first steps, and DFT finished it. No distortion of lower symmetry was looked for, except any that an order of spins or orbitals brings, so the crystal may be unstable against one.", "The values with spin–orbit coupling rest on a further run, with no atom moved. All the others leave it out.", "The hull is built from a list of measured and predicted phases of these elements, in the same method. Most of those were relaxed by a learned potential and then loosely by DFT, which in a few left the potential's cell as it was.", "In our tests the cohesive energies of 22 transition metals missed by 0.4 eV per atom on average, and a compound carries its elements' errors in proportion.", "The states at the Fermi level are averaged over about 0.1 eV.", "A label such as Sn1 counts that element's sites, in the structure's order.", "The formation energy is relative to hcp Mg, ferromagnetic fcc Ni and grey Sn.", "Our list of phases has no other structure of this formula, so none was compared.", "r²SCAN puts grey tin, the reference for Sn, about 0.1 eV per atom too far below white tin, the metal (against the real difference in Mehl et al., arXiv:2010.07168). So a metal's formation energy can be about 0.1 eV too high for each Sn atom, as our fit to measured intermetallics also finds, with a wide scatter. That changes its energy above the hull only where elemental Sn is a competing phase."], "values": {"formation_energy_eV_per_atom": -0.134, "energy_above_hull_meV_per_atom": 91, "cohesive_energy_eV_per_atom": 3.92, "band_gap_eV": 0.0, "states_at_fermi_level_per_eV_per_atom": 0.5, "unenhanced_sommerfeld_coefficient_mJ_per_K2_per_mol_of_atoms": 1.17, "density_g_per_cm3": 8.58, "volume_Å3_per_atom": 16.21, "magnetic_order": "none", "formation_energy_with_spin_orbit_eV_per_atom": -0.132, "band_gap_with_spin_orbit_eV": 0.0, "states_at_fermi_level_with_spin_orbit_per_eV_per_atom": 0.5, "dimensions_of_bonding": 3, "is_polar": false, "nearest_neighbours_Å": {"Ni–Sn": 2.62, "Mg–Sn": 2.81}, "neighbours": {"Mg": "8 Sn (2 at 2.81 and 6 at 3.08 Å)", "Ni": "6 Sn (2 at 2.62, 2 at 2.64 and 2 at 2.76 Å) and 4 Ni at 2.67 Å", "Sn1": "6 Ni at 2.62 Å, 3 Mg at 3.08 Å and 3 Sn at 3.08 Å", "Sn2": "6 Ni at 2.64 Å and 9 Sn (3 at 3.08 and 6 at 3.41 Å)", "Sn3": "6 Ni at 2.76 Å, 1 Mg at 2.81 Å and 7 Sn (1 at 2.90 and 6 at 3.41 Å)"}, "shortest_distances_of_other_pairs_Å": {"Mg–Ni": 3.41}, "lowest_mixture_of_other_formulas": [{"formula": "NiSn", "space_group": "P6_3/mmc", "share_of_atoms": 0.769, "formation_energy_eV_per_atom": -0.21}, {"formula": "MgNiSn", "space_group": "Pnma", "share_of_atoms": 0.231, "formation_energy_eV_per_atom": -0.274, "structure_is_from": "Alexandria"}], "energy_above_that_mixture_meV_per_atom": 91}, "structure": {"cell": {"a": 5.343, "c": 8.522}, "sites": [["Mg", "1a", 0, 0, 0], ["Ni", "6i", 0.5, 0, 0.2491], ["Sn", "2c", "1/3", "2/3", 0], ["Sn", "2d", "1/3", "2/3", 0.5], ["Sn", "2e", 0, 0, 0.3297]], "relaxed_in": "r²SCAN", "before_relaxation": {"source": "a guess, made by putting other elements into a known structure and scaling its cell", "space_group": "P6/mmm", "cell": {"a": 5.368, "c": 8.865}, "sites": [["Mg", "1a", 0, 0, 0], ["Ni", "6i", 0.5, 0, 0.2491], ["Sn", "2c", "1/3", "2/3", 0], ["Sn", "2d", "1/3", "2/3", 0.5], ["Sn", "2e", 0, 0, 0.3258]]}}, "notes_on_the_results": {"notes": ["No lower state came from starting with parallel or opposed spins."]}, "run_times": {"relaxation_and_ground_state": ["The learned potential PET-OMat, first guess at the structure, which DFT may not use (13 atoms): 10 s on 4 vCPUs (AMD EPYC).", "r²SCAN single point, 7 runs (13 atoms): from 15 s (75 k-points, spin-polarised) to 58 s (196 k-points, spin-polarised, light settings) on 4 vCPUs (Intel Xeon), summing to 4.3 min.", "r²SCAN single point, 4 runs (spin-polarised, light settings): from 13 s (26 atoms, 98 k-points) to 27 s (13 atoms, 196 k-points) on 16 vCPUs (Intel Xeon), summing to 79 s.", "r²SCAN relaxation (13 atoms, 245 k-points, 5 steps): 13 s on 16 vCPUs (Intel Xeon).", "r²SCAN single point with band energies (13 atoms, 320 k-points, bands at 95 k-points): 11 s on 16 vCPUs (Intel Xeon).", "r²SCAN single point with density of states (13 atoms, 144 k-points, 1,152-point k-mesh for the density of states): 9 s on 16 vCPUs (Intel Xeon).", "r²SCAN+SOC single point with density of states (13 atoms, 144 k-points, 1,152-point k-mesh for the density of states): 43 s on 16 vCPUs (Intel Xeon).", "Together these used 59 vCPU-minutes."]}}